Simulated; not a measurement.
{"material": "amorphous SiO₂/largely crystalline HfO₂ with an oxide layer of V, at 3.6×10¹⁴ cations/cm²", "family": "thinner and thicker dipole layers between amorphous silica and largely crystalline hafnia", "design": {"dopant": "V", "codopant": null, "share": 50, "cations": 4}, "added_cations_1e14_per_cm2": {"V": 3.63}, "method": "Learned potentials made this structure. NEP89 quenched the two films, and PET-MAD relaxed them, and then, with every mass set to 25 u, melted the middle of the stack at 5000 K, held it at 3200 K for 4.5 ps, cooled it to 1400 K in 9 ps and then to 100 K, and relaxed it. r²SCAN at 500 eV (PAW, Γ point, dipole correction) then relaxed it for up to 12 steps, towards 0.12 eV/Å. Atoms tagged 0 stayed where the potentials put them, and those tagged 2 moved as one body. The undoped stacks' and crystalline oxides' values were calculated beforehand in the DFT code, with the same PAW files. A threshold shift is the vacuum step of a blank, which is the same stack with a layer of HfO₂, less this stack's. The blank's layer has as many cations as this one. What HSE06 adds to the blank is taken from a blank with eight. No cell was tested for whether bonds still join the silica to the hafnia.", "check_against_measurements": "At this dose the method failed its check. With La, Al and Y, mean shifts from the blank were 0.165 V off, where predicting no shift gives 0.166, though the three came out in the measured order. From the stack with no layer, which wasn't the check's zero, they were 0.05 V off. The measured values were interpolated or scaled from other doses, and the other elements and quantities are unchecked at this one. No measured shift was compared for V.", "limits": "There is no silicon channel, gate metal or fixed charge, and the layer was put at the interface by hand. The potentials have no explicit long-range electrostatics. PET-MAD's energies favour large dipoles more than r²SCAN's do, so it probably exaggerates differences between layers. The slab's free faces can set its gap. The melt's height is fixed by an assumed volume for each oxide, which the added thickness mostly repeats.", "note": "This is one small glass. Its step scatters from glass to glass by 0.6 to 1.2 V, depending on the layer, so only the mean of many is a prediction. A state's shares are as the DFT code divides it among the atoms, and another division would give other shares.", "zero_of_the_shifts": "The blank only adds HfO₂ to HfO₂, which should shift nothing, yet its vacuum step lies 0.21 ± 0.05 V from that of the stack with no layer, for an unknown cause. So the zero of these shifts is unsure by about that much, and those from the blank were mostly more negative than the measured ones. This layer's mean shift is negative from the blank and positive from the stack with no layer, so the calculation doesn't show which way it moves a threshold.", "threshold_shift_of_all_cells_V": {"mean": -0.183, "standard_error": 0.064, "cells": 127, "mean_from_the_stack_with_no_layer": 0.032}, "r2SCAN": {"vacuum_step_hafnia_less_silica_eV": -0.925, "slab_gap_eV": 2.189, "highest_filled_state_shares": {"O": 0.95, "Si": 0.0, "Hf": 0.05, "V": 0.0}, "lowest_empty_state_shares": {"O": 0.29, "Si": 0.02, "Hf": 0.01, "V": 0.68}, "threshold_shift_V": -0.943, "largest_force_left_eV_per_angstrom": 0.102, "dopants": {"V": {"effective_coordination_number": 3.93, "oxygen_bond_angstrom": 1.706, "share_of_its_oxygens_on_Si": 0.31, "share_of_its_oxygens_on_Hf": 0.69}}, "Si_O_Si_bridges": 43, "oxygens_on_one_Si": 10, "O_O_bonds": 0}, "structure_from_the_learned_potentials": {"cell_angstrom": [10.5, 10.5, 28.0], "elements": "O O O O Si O O Si Si Si O O Si O O O O Si Si O O O O O Si Si O Si O O O O O Si Si Si O Si Si Si Si O O O O O O Si O O O O O O O O O O Si Si Si O O Si O O Si O O O Si O O O Hf O O Hf O O O Hf O O Hf O Hf Hf O O O O Hf Hf Hf O O O Hf Hf O O O O O O O Hf Hf Hf Hf O O Hf Hf O O O O Hf O O Hf Hf O Hf O Hf O O O Hf O O O O O O Hf O O O O O V O V O O O O O O O O V O V", "tags": "01001011111001110110111010011010100000000111001001101010000100000110111021211212122221222112111221122222221111111222111112112112121212122222121111111111111111", "positions_angstrom": [[6.782, 2.084, 7.29], [9.129, 8.302, 10.7], [2.41, 1.189, 8.088], [6.141, 0.869, 5.051], [1.05, 9.579, 13.991], [6.708, 7.78, 6.319], [4.666, 7.646, 11.722], [10.327, 1.944, 10.73], [10.308, 4.87, 9.581], [6.639, 10.217, 13.197], [3.133, 4.171, 12.1], [4.824, 8.987, 5.172], [7.979, 6.825, 6.737], [5.125, 2.413, 11.797], [4.624, 6.261, 9.508], [1.08, 5.206, 10.585], [10.348, 5.186, 7.972], [2.376, 0.499, 9.557], [8.409, 7.222, 9.696], [9.706, 1.882, 7.693], [1.323, 1.344, 10.46], [7.906, 9.26, 12.935], [9.045, 5.773, 10.032], [5.014, 4.557, 7.488], [5.181, 1.043, 10.898], [10.426, 5.354, 6.357], [1.465, 5.712, 5.905], [1.722, 4.993, 12.072], [2.062, 9.437, 9.182], [2.702, 5.34, 8.183], [10.065, 3.319, 9.916], [10.083, 3.88, 5.801], [9.98, 2.085, 12.271], [9.359, 0.531, 8.527], [7.016, 2.098, 5.678], [4.957, 0.007, 5.779], [5.346, 5.989, 5.229], [6.513, 0.741, 8.148], [1.21, 9.049, 7.811], [5.143, 7.518, 5.839], [9.977, 2.309, 6.147], [6.883, 7.164, 10.278], [0.003, 8.93, 12.929], [0.638, 9.266, 15.531], [9.336, 6.486, 5.862], [7.905, 10.429, 8.166], [3.738, 0.539, 10.41], [2.366, 6.455, 7.056], [0.948, 1.643, 5.812], [5.887, 10.428, 11.796], [6.088, 1.255, 9.598], [7.331, 5.355, 6.926], [8.908, 6.812, 12.881], [8.602, 1.874, 5.338], [4.158, 3.663, 9.805], [1.222, 7.476, 7.601], [6.362, 3.542, 5.278], [3.753, 7.246, 6.702], [2.174, 0.802, 6.492], [5.501, 6.561, 10.817], [5.979, 4.816, 6.207], [10.334, 9.829, 8.086], [5.356, 10.391, 7.376], [4.13, 4.898, 8.804], [1.809, 9.721, 6.464], [2.162, 6.545, 12.452], [4.529, 3.846, 11.384], [3.577, 0.885, 5.671], [9.33, 0.846, 10.092], [5.562, 5.106, 11.601], [9.112, 8.345, 12.348], [8.545, 7.534, 8.057], [7.624, 5.557, 21.123], [0.521, 7.191, 17.388], [2.372, 6.676, 21.419], [5.712, 6.794, 19.369], [0.961, 4.137, 17.4], [9.374, 1.425, 21.421], [7.549, 2.017, 17.107], [7.622, 8.083, 20.931], [6.036, 4.326, 18.973], [4.122, 4.093, 22.519], [4.114, 2.836, 20.936], [5.872, 8.049, 22.882], [2.372, 1.428, 21.421], [3.561, 3.407, 17.761], [5.874, 6.675, 21.414], [4.121, 9.342, 22.517], [2.375, 5.242, 22.949], [9.498, 2.47, 15.191], [3.163, 4.783, 15.384], [0.619, 8.083, 20.933], [7.586, 7.651, 18.793], [0.291, 2.491, 18.755], [2.666, 0.886, 17.545], [5.875, 5.241, 22.943], [0.62, 2.834, 20.938], [6.236, 1.46, 19.284], [5.172, 5.594, 15.618], [5.873, 1.425, 21.419], [9.373, 2.798, 22.891], [2.37, 8.05, 22.889], [5.872, 10.489, 22.946], [2.373, 10.491, 22.947], [4.122, 0.31, 21.127], [7.622, 2.833, 20.935], [4.451, 6.073, 17.4], [9.697, 5.736, 17.538], [7.473, 3.089, 18.876], [7.425, 0.204, 18.222], [4.187, 7.982, 18.612], [4.18, 6.77, 14.2], [9.271, 6.684, 19.344], [0.622, 9.338, 22.518], [7.623, 9.338, 22.516], [9.373, 10.488, 22.948], [5.986, 3.852, 15.61], [6.129, 9.215, 18.725], [8.923, 9.248, 18.164], [0.432, 2.433, 13.936], [2.511, 9.44, 18.072], [7.623, 0.308, 21.129], [0.424, 9.1, 17.468], [4.229, 4.919, 19.033], [9.372, 8.046, 22.885], [7.51, 2.596, 15.107], [6.842, 6.403, 14.737], [7.624, 4.091, 22.516], [4.694, 8.379, 16.58], [9.372, 5.24, 22.945], [6.903, 10.042, 16.339], [0.623, 4.09, 22.522], [2.231, 1.77, 19.255], [5.871, 2.801, 22.887], [0.644, 0.847, 17.512], [0.623, 0.307, 21.128], [0.625, 5.555, 21.129], [2.371, 2.8, 22.893], [9.374, 6.674, 21.416], [4.114, 8.085, 20.933], [9.13, 1.462, 19.266], [4.122, 5.559, 21.128], [7.946, 4.16, 13.73], [9.413, 5.582, 15.454], [5.328, 9.748, 15.835], [4.339, 0.535, 16.377], [2.45, 3.783, 16.508], [2.883, 6.571, 19.273], [2.134, 2.264, 15.82], [0.864, 4.278, 13.21], [7.796, 6.4, 17.323], [1.255, 0.644, 13.796], [5.486, 9.449, 14.111], [9.303, 3.972, 18.587], [6.986, 1.099, 13.949], [3.427, 7.566, 12.992], [2.544, 8.926, 13.61], [8.312, 5.742, 14.178]]}, "structure_after_r2SCAN": {"cell_angstrom": [10.5, 10.5, 28.0], "elements": "O O O O Si O O Si Si Si O O Si O O O O Si Si O O O O O Si Si O Si O O O O O Si Si Si O Si Si Si Si O O O O O O Si O O O O O O O O O O Si Si Si O O Si O O Si O O O Si O O O Hf O O Hf O O O Hf O O Hf O Hf Hf O O O O Hf Hf Hf O O O Hf Hf O O O O O O O Hf Hf Hf Hf O O Hf Hf O O O O Hf O O Hf Hf O Hf O Hf O O O Hf O O O O O O Hf O O O O O V O V O O O O O O O O V O V", "tags": "01001011111001110110111010011010100000000111001001101010000100000110111021211212122221222112111221122222221111111222111112112112121212122222121111111111111111", "positions_angstrom": [[6.782, 2.084, 7.29], [9.224, 8.326, 10.628], [2.41, 1.189, 8.088], [6.141, 0.869, 5.051], [1.208, 9.646, 13.879], [6.708, 7.78, 6.319], [4.715, 7.687, 11.632], [10.366, 1.943, 10.729], [10.352, 4.872, 9.582], [6.788, 10.264, 13.115], [3.162, 4.188, 12.106], [4.824, 8.987, 5.172], [7.979, 6.825, 6.737], [5.128, 2.418, 11.792], [4.679, 6.256, 9.471], [1.135, 5.226, 10.569], [10.348, 5.186, 7.972], [2.403, 0.485, 9.553], [8.463, 7.222, 9.691], [9.706, 1.882, 7.693], [1.349, 1.324, 10.447], [8.075, 9.34, 12.846], [9.097, 5.779, 10.043], [5.014, 4.557, 7.488], [5.204, 1.056, 10.885], [10.426, 5.354, 6.357], [1.465, 5.712, 5.905], [1.771, 5.037, 12.06], [2.079, 9.427, 9.171], [2.702, 5.34, 8.183], [10.125, 3.322, 9.917], [10.083, 3.88, 5.801], [10.074, 2.1, 12.28], [9.359, 0.531, 8.527], [7.016, 2.098, 5.678], [4.957, 0.007, 5.779], [5.346, 5.989, 5.229], [6.513, 0.741, 8.148], [1.21, 9.049, 7.811], [5.143, 7.518, 5.839], [9.977, 2.309, 6.147], [6.948, 7.16, 10.297], [0.18, 9.048, 12.769], [0.77, 9.285, 15.396], [9.336, 6.486, 5.862], [7.905, 10.429, 8.166], [3.764, 0.52, 10.414], [2.366, 6.455, 7.056], [0.948, 1.643, 5.812], [5.992, 10.462, 11.735], [6.079, 1.304, 9.571], [7.331, 5.355, 6.926], [9.122, 6.904, 12.859], [8.602, 1.874, 5.338], [4.147, 3.674, 9.811], [1.222, 7.476, 7.601], [6.362, 3.542, 5.278], [3.753, 7.246, 6.702], [2.174, 0.802, 6.492], [5.551, 6.56, 10.782], [5.979, 4.816, 6.207], [10.334, 9.829, 8.086], [5.356, 10.391, 7.376], [4.13, 4.898, 8.804], [1.809, 9.721, 6.464], [2.24, 6.582, 12.432], [4.549, 3.857, 11.381], [3.577, 0.885, 5.671], [9.342, 0.865, 10.091], [5.585, 5.115, 11.581], [9.275, 8.417, 12.271], [8.545, 7.534, 8.057], [7.815, 5.545, 21.043], [0.688, 7.202, 17.266], [2.563, 6.664, 21.34], [5.902, 6.79, 19.293], [1.159, 4.177, 17.354], [9.565, 1.412, 21.341], [7.681, 2.032, 17.012], [7.813, 8.071, 20.851], [6.223, 4.309, 18.918], [4.313, 4.08, 22.44], [4.305, 2.823, 20.857], [6.064, 8.036, 22.803], [2.563, 1.415, 21.341], [3.752, 3.41, 17.666], [6.065, 6.662, 21.335], [4.313, 9.329, 22.438], [2.566, 5.23, 22.87], [9.636, 2.508, 15.159], [3.326, 4.864, 15.326], [0.81, 8.07, 20.854], [7.772, 7.634, 18.72], [0.462, 2.482, 18.671], [2.821, 0.893, 17.435], [6.067, 5.228, 22.864], [0.812, 2.821, 20.859], [6.437, 1.437, 19.209], [5.353, 5.658, 15.556], [6.064, 1.413, 21.34], [9.564, 2.785, 22.812], [2.561, 8.037, 22.809], [6.064, 10.477, 22.866], [2.565, 10.479, 22.868], [4.313, 0.298, 21.048], [7.813, 2.82, 20.856], [4.644, 6.065, 17.349], [9.882, 5.733, 17.474], [7.655, 3.074, 18.797], [7.594, 0.19, 18.108], [4.367, 7.957, 18.512], [4.345, 6.808, 14.111], [9.474, 6.68, 19.259], [0.813, 9.326, 22.438], [7.814, 9.325, 22.437], [9.564, 10.475, 22.868], [6.133, 3.911, 15.503], [6.308, 9.199, 18.597], [9.1, 9.248, 18.065], [0.577, 2.483, 13.918], [2.666, 9.436, 17.94], [7.814, 0.296, 21.05], [0.59, 9.096, 17.342], [4.419, 4.894, 18.974], [9.563, 8.034, 22.806], [7.652, 2.641, 15.025], [7.035, 6.469, 14.683], [7.815, 4.079, 22.436], [4.875, 8.354, 16.475], [9.563, 5.228, 22.866], [7.061, 10.05, 16.23], [0.814, 4.077, 22.443], [2.41, 1.738, 19.162], [6.063, 2.788, 22.808], [0.808, 0.872, 17.394], [0.814, 0.294, 21.048], [0.816, 5.543, 21.05], [2.562, 2.787, 22.813], [9.566, 6.662, 21.336], [4.305, 8.073, 20.854], [9.314, 1.455, 19.176], [4.313, 5.547, 21.049], [8.115, 4.224, 13.657], [9.585, 5.607, 15.398], [5.485, 9.742, 15.74], [4.489, 0.531, 16.264], [2.634, 3.83, 16.434], [3.066, 6.555, 19.198], [2.285, 2.332, 15.71], [0.907, 4.353, 13.21], [7.956, 6.354, 17.274], [1.439, 0.71, 13.726], [5.66, 9.462, 14.022], [9.478, 3.948, 18.481], [7.131, 1.149, 13.865], [3.53, 7.59, 12.934], [2.712, 8.983, 13.55], [8.498, 5.798, 14.118]]}, "run_times": ["melt and quench of 2 cells with the learned potential PET-MAD, 64 runs (158 atoms): 4,164 to 5,514 s each on 4 vCPUs (AMD EPYC).", "r²SCAN relaxation, 128 runs (158 atoms): 107 to 878 s each on 16 vCPUs (AMD EPYC, Intel Xeon).", "HSE06 single point, 4 runs (158 atoms): 490 to 1,251 s each on 16 vCPUs (AMD EPYC, Intel Xeon)."]}